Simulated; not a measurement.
{"formula": "RuC4O4I2", "space_group": "C2/c", "property": "orbital make-up of the electronic states", "method": {"name": "r²SCAN+rVV10, with Löwdin's projections of the states", "program": "our DFT code", "known_error": "In our tests on 61 crystals, our DFT code and VASP agreed within 0.05 eV on a centre and 1 point on a share nine times in ten, but another choice of orbitals often changes a share by 10 to 60% of itself, and typically moves a centre by 0.1 eV, or by 0.3 for an early metal's d and 0.7 for a metal's p."}, "notes": ["Our DFT code projects the states on free atoms' orbitals, made orthogonal by Löwdin's method, and our own script averages over energy, so counts and shares are approximate.", "A shell's centre is the mean energy of the middle 80% of its filled states, over all its element's atoms, and its marks are the means around their 10% and 90% points. Its count includes its share of the bonds, so a formally empty shell has one too.", "What a shell has below the lowest energy that is counted, as in the 2s bands of N, O and F, is left out, so its count can be short.", "Energies are from the valence-band top, and states are counted down to −12 eV. A shell may have gaps between its marks, so its centre is a mean and needn't be a level. Weight in a distant band can pull a mark far out, and the centre too.", "The shares of the highest filled and the lowest empty state are means over any states that are degenerate with them. Those within 0.3 eV can differ, since a flatter band nearby can outweigh that state.", "The rest of the states lies in shells that aren't named, such as most elements' outer s, or in no orbital, as between the atoms. Most metals' empty p shells aren't projected on, so their neighbours' counts and shares take in part of that weight.", "These states are calculated without spin–orbit coupling, which would split I 5p.", "The remaining notes are on the crystal's structure and ground state.", "In a crystal of molecules, the gap in r²SCAN+rVV10 was typically 35 to 45% narrower than by G₀W₀ in our tests.", "With spin–orbit coupling a gap in r²SCAN+rVV10 is usually too narrow, so it needn't be nearer the real one than the gap without."], "values": {"filled_shells": {"Ru 4d": {"electrons_per_atom": 7.0, "centre_eV": -3.63, "lower_mark_eV": -8.1, "upper_mark_eV": -1.7}, "C 2p": {"electrons_per_atom": 2.1, "centre_eV": -6.55, "lower_mark_eV": -8.2, "upper_mark_eV": -5.0}, "O 2p": {"electrons_per_atom": 4.3, "centre_eV": -6.78, "lower_mark_eV": -9.2, "upper_mark_eV": -4.4}, "I 5p": {"electrons_per_atom": 5.4, "centre_eV": -0.82, "lower_mark_eV": -2.5, "upper_mark_eV": -0.1}}, "shares_within_0.3_eV_of_the_valence_band_top_percent": {"I 5p": 92, "Ru 4d": 4, "C 2p": 1, "O 2p": 1, "the rest": 1}, "shares_within_0.3_eV_of_the_conduction_band_bottom_percent": {"C 2p": 28, "I 5p": 21, "Ru 4d": 20, "O 2p": 13, "the rest": 16}, "shares_of_the_highest_filled_state_percent": {"I 5p": 93, "Ru 4d": 4, "C 2p": 1, "O 2p": 1, "the rest": 1}, "shares_of_the_lowest_empty_state_percent": {"C 2p": 28, "Ru 4d": 21, "I 5p": 21, "O 2p": 13, "the rest": 16}}, "structure": {"cell": {"a": 7.074, "b": 10.823, "c": 12.433, "beta": 93.05}, "sites": [["Ru", "4e", 0, 0.0067, 0.25], ["C", "8f", 0.1168, 0.1243, 0.1602], ["C", "8f", 0.2272, -0.0113, 0.3473], ["O", "8f", 0.1422, 0.5273, 0.5981], ["O", "8f", 0.1879, 0.1916, 0.1053], ["I", "8f", 0.1654, 0.1692, 0.6241]], "relaxed_in": "r²SCAN+rVV10", "starting_structure": "a calculated one from the Materials Project"}, "ground_state": {"method": "r²SCAN+rVV10", "program": "our DFT code", "energy_above_hull_meV_per_atom": 133, "magnetic_order": "none"}, "run_times": {"this_property": ["Our DFT code, r²SCAN+rVV10 single point with density of states (22 atoms, 75 k-points, 500-point k-mesh for the density of states): 1.8 min on 16 vCPUs (Intel Xeon)."]}}